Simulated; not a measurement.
{"formula": "Pt3CuAg2", "space_group": "P-3m1", "property": "relaxed structure and formation energy", "method": {"name": "r²SCAN", "program": "our DFT code", "known_error": "On alloys and other crystals with few anions or none in our tests, it missed measured formation enthalpies by 0.05 eV per atom and volumes by 1.5% on average. Its competing phases and elements may have used any of our builds. Put on one zero, their energies agreed within 0.13 meV per atom in nine of ten, but about one magnetic run in fifty ended in another state."}, "notes": ["A learned potential took the relaxation's first steps, and DFT finished it. No distortion of lower symmetry was looked for, except any that an order of spins or orbitals brings, so the crystal may be unstable against one.", "The values with spin–orbit coupling rest on a further run, with no atom moved. All the others leave it out. In our tests on six compounds, our DFT code and VASP differed by 0.01 eV per atom on average in the coupling's effect on the formation energy.", "The hull is built from a list of measured and predicted phases of these elements, in the same method. Most of those were relaxed by a learned potential and then loosely by DFT, which in a few left the potential's cell as it was.", "In our tests the cohesive energies of 22 transition metals missed by 0.4 eV per atom on average, and a compound carries its elements' errors in proportion.", "The states at the Fermi level are averaged over about 0.1 eV.", "A label such as Pt1 counts that element's sites, in the structure's order.", "The formation energy is relative to fcc Pt, fcc Cu and fcc Ag.", "Our list of phases has no other structure of this formula, so none was compared."], "values": {"formation_energy_eV_per_atom": -0.112, "energy_above_hull_meV_per_atom": 4, "cohesive_energy_eV_per_atom": 4.56, "band_gap_eV": 0.0, "states_at_fermi_level_per_eV_per_atom": 0.39, "unenhanced_sommerfeld_coefficient_mJ_per_K2_per_mol_of_atoms": 0.91, "density_g_per_cm3": 15.72, "volume_Å3_per_atom": 15.22, "magnetic_order": "none", "formation_energy_with_spin_orbit_eV_per_atom": -0.099, "band_gap_with_spin_orbit_eV": 0.0, "states_at_fermi_level_with_spin_orbit_per_eV_per_atom": 0.4, "dimensions_of_bonding": 3, "is_polar": false, "nearest_neighbours_Å": {"Pt–Cu": 2.62, "Ag–Ag": 2.77, "Pt–Pt": 2.77}, "neighbours": {"Pt1": "6 Pt at 2.77 Å and 6 Ag at 2.88 Å [cuboctahedron]", "Pt2": "3 Cu at 2.62 Å, 6 Pt at 2.77 Å and 3 Ag at 2.88 Å [cuboctahedron]", "Cu": "6 Pt at 2.62 Å and 6 Cu at 2.77 Å [cuboctahedron]", "Ag": "6 Ag at 2.77 Å and 6 Pt at 2.88 Å [cuboctahedron]"}, "lowest_mixture_of_other_formulas": [{"formula": "PtAg", "space_group": "R-3m", "share_of_atoms": 0.667, "formation_energy_eV_per_atom": -0.082, "structure_is_from": "the Materials Project"}, {"formula": "PtCu", "space_group": "R-3m", "share_of_atoms": 0.333, "formation_energy_eV_per_atom": -0.184, "structure_is_from": "the Materials Project"}], "energy_above_that_mixture_meV_per_atom": 4}, "structure": {"cell": {"a": 2.773, "c": 13.713}, "sites": [["Pt", "1a", 0, 0, 0], ["Pt", "2d", "1/3", "2/3", 0.3488], ["Cu", "1b", 0, 0, 0.5], ["Ag", "2d", "1/3", "2/3", 0.8259]], "relaxed_in": "r²SCAN", "before_relaxation": {"source": "a calculated one from the Open Quantum Materials Database", "space_group": "P-3m1", "cell": {"a": 2.798, "c": 13.871}, "sites": [["Pt", "1a", 0, 0, 0], ["Pt", "2d", "1/3", "2/3", 0.3484], ["Cu", "1b", 0, 0, 0.5], ["Ag", "2d", "1/3", "2/3", 0.826]]}}, "notes_on_the_results": {"notes": ["No lower state came from starting with parallel spins. The first, coarse run had moments, which died in the relaxation."]}, "run_times": {"relaxation_and_ground_state": ["The learned potential PET-MAD, first guess at the structure, which DFT may not use (6 atoms): 16 s on 4 vCPUs (AMD EPYC).", "Our DFT code, r²SCAN single point, 5 runs (6 atoms): from 9 s (441 k-points, light settings) to 16 s (972 k-points) on 4 vCPUs (AMD EPYC), summing to 63 s.", "Our DFT code, r²SCAN relaxation, 2 runs (6 atoms, 441 k-points, spin-polarised, 5 steps): 9 to 10 s each on 16 vCPUs (AMD EPYC).", "Our DFT code, r²SCAN single point with band energies (6 atoms, 576 k-points, bands at 231 k-points): 23 s on 4 vCPUs (AMD EPYC).", "Our DFT code, r²SCAN single point with density of states (6 atoms, 324 k-points, 2,592-point k-mesh for the density of states): 12 s on 4 vCPUs (AMD EPYC).", "Our DFT code, r²SCAN+SOC single point with density of states (6 atoms, 324 k-points, 2,592-point k-mesh for the density of states): 21 s on 16 vCPUs (AMD EPYC).", "Together these used 18 vCPU-minutes."]}}